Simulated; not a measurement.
{"formula": "Na2GaCrO4", "space_group": "P2/m", "property": "relaxed structure and formation energy", "method": {"name": "r²SCAN+U (U = 1 eV on Cr)", "program": "dft", "known_error": "On oxides and halides with a U in our tests, it missed measured formation enthalpies by 0.03 eV per atom and volumes by 1% on average. Its competing phases and elements may have used any of our builds. Put on one zero, their energies agreed within 0.13 meV per atom in nine of ten, but about one magnetic run in fifty ended in another state."}, "notes": ["A learned potential took the relaxation's first steps, and DFT finished it. No distortion of lower symmetry was looked for, except any that an order of spins or orbitals brings, so the crystal may be unstable against one.", "The hull is built from a list of measured and predicted phases of these elements, in the same method. Most of those were relaxed by a learned potential and then loosely by DFT, which in a few left the potential's cell as it was.", "The energies of the metals with a U, and of O₂, F₂ and Cl₂, each have a shift that is fitted to measured formation enthalpies.", "A label such as Na1 counts that element's sites, in the structure's order.", "The formation energy is relative to bcc Na, α-Ga, Cr's fitted energy and O₂'s fitted energy.", "Our list of phases has no other structure of this formula, so none was compared.", "Its gap is called direct or indirect in the zone of the magnetic cell, which is twice as large as the crystal's primitive cell and folds its bands.", "In our tests on oxides, the gap in r²SCAN with a U missed measured ones by 0.5 eV on average, and was about as often too wide as too narrow.", "r²SCAN+U can choose the wrong magnetic order, or give one to a crystal that really has none."], "structure": {"cell": {"a": 5.177, "b": 2.974, "c": 5.572, "beta": 107.95}, "sites": [["Na", "1a", 0, 0, 0], ["Na", "1e", 0.5, 0.5, 0], ["Ga", "1f", 0, 0.5, 0.5], ["Cr", "1g", 0.5, 0, 0.5], ["O", "2m", 0.2323, 0, 0.6982], ["O", "2n", 0.2661, 0.5, 0.3015]], "relaxed_in": "r²SCAN+U (U = 1 eV on Cr)", "before_relaxation": {"source": "a calculated one from the Alexandria database", "space_group": "P2/m", "cell": {"a": 5.255, "b": 3.037, "c": 5.661, "beta": 107.97}, "sites": [["Na", "1a", 0, 0, 0], ["Na", "1e", 0.5, 0.5, 0], ["Ga", "1f", 0, 0.5, 0.5], ["Cr", "1g", 0.5, 0, 0.5], ["O", "2m", 0.2321, 0, 0.6985], ["O", "2n", 0.2668, 0.5, 0.3025]]}}, "values": {"formation_energy_eV_per_atom": -2.193, "energy_above_hull_meV_per_atom": 10, "band_gap_eV": 3.55, "gap_is_direct": false, "least_direct_gap_eV": 3.76, "density_g_per_cm3": 4.71, "volume_Å3_per_atom": 10.2, "magnetic_order": "antiferromagnetic", "kind_of_order_is_decided_in_this_method": true, "net_moment_μB_per_formula_unit": 0.0, "dimensions_of_bonding": 3, "is_polar": false, "nearest_neighbours_Å": {"Ga–O": 2.01, "Cr–O": 2.02, "Na–O": 2.35}, "neighbours": {"Na1": "6 O at 2.35 Å [NaO₆ octahedron, angles 79 to 101°]", "Na2": "6 O at 2.35 Å [NaO₆ octahedron, angles 78 to 102°]", "Ga": "6 O (4 at 2.01 and 2 at 2.02 Å) [GaO₆ octahedron, angles 85 to 95°]", "Cr": "6 O at 2.02 Å [CrO₆ octahedron, angles 84 to 96°]", "O1": "2 Ga at 2.01 Å, 1 Cr at 2.02 Å and 3 Na at 2.35 Å", "O2": "1 Ga at 2.02 Å, 2 Cr at 2.02 Å and 3 Na at 2.35 Å"}, "shortest_distances_of_other_pairs_Å": {"Na–Na": 2.97, "Ga–Ga": 2.97, "Cr–Cr": 2.97, "Ga–Cr": 2.99, "Na–Ga": 3.16, "Na–Cr": 3.16}, "lowest_mixture_of_other_formulas": [{"formula": "NaCrO2", "space_group": "R-3m", "share_of_atoms": 0.5, "formation_energy_eV_per_atom": -2.273, "structure_is_from": "the Materials Project"}, {"formula": "NaGaO2", "space_group": "Pna2_1", "share_of_atoms": 0.5, "formation_energy_eV_per_atom": -2.134, "structure_is_from": "the Materials Project"}], "energy_above_that_mixture_meV_per_atom": 10}, "notes_on_the_results": {"notes": ["Through its 6 O, Na1 shares edges with 6 Na, 4 Ga and 2 Cr, and corners with 6 Cr. Through its 6 O, Na2 shares edges with 6 Na, 2 Ga and 4 Cr, and corners with 6 Ga. Through its 6 O, Ga shares edges with 6 Na, 2 Ga and 4 Cr, and corners with 6 Na. Through its 6 O, Cr shares edges with 6 Na, 4 Ga and 2 Cr, and corners with 6 Na.", "Occupations of the d shells' natural orbitals, out of 1 for each spin, with U = 1 eV on Cr: Cr, majority 0.99 × 3, 0.31 × 2 and minority 0.24 × 2, 0.09, 0.08 × 2."]}, "run_times": {"relaxation_and_ground_state": ["The learned potential PET-OMat, first guess at the structure, which DFT may not use (8 atoms): 7 s on 4 vCPUs (AMD EPYC).", "r²SCAN+U single point, 16 runs: from 5 s (8 atoms, 80 k-points, light settings) to 19 s (32 atoms, 20 k-points, spin-polarised, light settings) on 4 vCPUs (Intel Xeon), summing to 2.4 min.", "r²SCAN+U single point, 6 runs (spin-polarised): from 5 s (8 atoms, 480 k-points) to 20 s (32 atoms, 144 k-points) on 16 vCPUs, summing to 64 s.", "r²SCAN+U relaxation, 3 runs (spin-polarised): from 6 s (16 atoms, 60 k-points, 5 steps) to 17 s (32 atoms, 36 k-points, 5 steps) on 16 vCPUs (Intel Xeon), summing to 31 s.", "r²SCAN+U single point with band energies, 3 runs (16 atoms, 288 k-points, spin-polarised): from 9 s (bands at 10 k-points) to 17 s (bands at 118 k-points) on 16 vCPUs (Intel Xeon), summing to 36 s.", "Together these used 45 vCPU-minutes."]}}